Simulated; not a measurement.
{"formula": "La12Ni6Zn", "space_group": "Im-3", "property": "Bader charges", "method": {"name": "r²SCAN, with Bader's analysis of the density", "program": "our DFT code", "known_error": "In our tests on over 100 crystals, our DFT code's and VASP's mean charges of an element differed by 0.01 e in the median, and by about 0.3 e at most, in perchlorates, where our DFT code's match a calculation with all the electrons."}, "notes": ["A Bader charge is not an oxidation state: in a salt it's usually smaller, and in an alloy it also counts how the atoms share the space.", "Our own script averages the atoms' charges, and gives any maximum of the density on a bond between two like atoms of a non-metal or metalloid to those atoms.", "Electrons between the atoms, as in an electride, count as an atom's unless the density has a maximum there."], "values": {"mean_charges_e": {"La": 0.85, "Ni": -1.35, "Zn": -1.59}, "mean_basin_volumes_Å3": {"La": 28.7, "Ni": 22.5, "Zn": 38.5}, "electrons_outside_the_atoms_per_formula_unit": 0.48}, "structure": {"cell": {"a": 10.156}, "sites": [["La", "24g", 0, 0.1821, 0.3095], ["Ni", "12e", 0.1266, 0, 0.5], ["Zn", "2a", 0, 0, 0]], "relaxed_in": "r²SCAN", "starting_structure": "a calculated one from the Alexandria database"}, "ground_state": {"method": "r²SCAN", "program": "our DFT code", "energy_above_hull_meV_per_atom": 0, "magnetic_order": "none"}, "notes_on_the_results": {"notes": ["The density has maxima away from the nuclei, whose 0.48 electrons per formula unit belong to no atom."]}, "run_times": {"this_property": ["Our DFT code, r²SCAN single point with Bader charges (19 atoms, 6×6×6 k-mesh): 19 s on 16 vCPUs (AMD EPYC)."]}}